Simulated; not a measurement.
{"formula": "CaScSb", "space_group": "I4/mmm", "property": "electric field gradients and quadrupole couplings", "method": {"name": "r²SCAN+rVV10", "program": "dft", "known_error": "In our tests on 74 crystals, none a known magnet or with a U, 83 quadrupole couplings lay typically 10% from the measured ones, but small ones can be far off, and in four salts with nearly degenerate d orbitals Fe's Mössbauer splittings were mostly 1.6 to 3 times too large."}, "notes": ["The gradients are for atoms at rest. Vzz is the tensor's principal value of largest size. A coupling is the size of eQVzz/h, for the isotope's tabulated quadrupole moment Q (Stone, IAEA, INDC(NDS)-0833, 2021).", "Spin–orbit coupling is left out, which can move the gradients at and beside Sb. In our tests it moved some heavy elements' by next to nothing, and Bi's in Bi₂Se₃ by over half.", "The gradients are those of the magnetic state, whose order, uneven filling of the orbitals or slight distortion can give a site a gradient or an asymmetry that the structure's symmetry forbids. Where it makes a site's atoms differ, the largest is given. An NQR line leaves out the hyperfine field of that order, which would split it.", "The remaining notes are on the crystal's structure and ground state.", "r²SCAN+rVV10 can give a metal moments that are too large, or that the real one lacks, and can choose the wrong order."], "caution": "Some of these results are doubtful; see the notes after them.", "structure": {"cell": {"a": 4.506, "c": 16.161}, "sites": [["Ca", "4e", 0, 0, 0.1716], ["Sc", "4c", 0, 0.5, 0], ["Sb", "4e", 0, 0, 0.3712]], "relaxed_in": "r²SCAN+rVV10", "starting_structure": "a calculated one, made by putting other elements into a structure from the Materials Project or the Crystallography Open Database and relaxing it with the learned potential PET-OMat"}, "values": {"sites": {"Ca": {"Vzz_1e21_V_per_m2": -1.44, "asymmetry": 0.0, "isotope": "43Ca", "quadrupole_coupling_size_MHz": 1.42, "highest_NQR_line_MHz": 0.304}, "Sc": {"Vzz_1e21_V_per_m2": -3.41, "asymmetry": 0.65, "isotope": "45Sc", "quadrupole_coupling_size_MHz": 18.2, "highest_NQR_line_MHz": 3.72}, "Sb": {"Vzz_1e21_V_per_m2": -0.32, "asymmetry": 0.0, "Vzz_axis": "along c (towards a neighbouring Ca)", "isotope": "121Sb", "quadrupole_coupling_size_MHz": 4.22, "highest_NQR_line_MHz": 1.27}}}, "ground_state": {"method": "r²SCAN+rVV10", "program": "dft", "energy_above_hull_meV_per_atom": 0, "magnetic_order": "ferromagnetic", "kind_of_order_is_decided_in_this_method": false}, "notes_on_the_results": {"notes": ["By Löwdin's projections, Sb's p orbital along the axis of Vzz holds 1.42 electrons, and the two across it 1.41 each on average. These counts move charge from anions to cations, so they compare only between sites with like neighbours, and to about 0.03 electron. In our tests an imbalance of under 0.2 electron followed the gradient poorly.", "At Ca and Sc, a coarser mesh of k-points may change the gradient by up to a quarter, or by 0.04 × 10²¹ V/m² where it is small.", "The remaining notes are on the crystal's structure and ground state.", "The magnetic order is undecided, since the lowest states are too close to rank with confidence."]}, "run_times": {"this_property": ["r²SCAN+rVV10 single point with electric field gradients, 2 runs (6 atoms, spin-polarised): 19 s (1,125 k-points) and 32 s (2,700 k-points) on 16 vCPUs (AMD EPYC).", "r²SCAN+rVV10 single point (6 atoms, 512 k-points, spin-polarised): 45 s on 4 vCPUs (AMD EPYC).", "Together these used 17 vCPU-minutes."]}}